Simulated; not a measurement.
{"formula": "BiSb7Te12", "space_group": "C2/m", "property": "surface energy and band edges", "of": {"face": "(0 0 1)", "termination": "8 Te, with BiSb7 at 1.70 Å beneath it as cut"}, "method": {"name": "r²SCAN+rVV10 on a slab, with HSE06 for the band edges that are marked so", "program": "dft", "known_error": "In our tests on ten faces, ionisation energies were on average 0.4 eV off in HSE06 and 0.8 in r²SCAN, and up to 1.1 and 1.7 too low (MgO), and seven faces' affinities 0.3 and 0.4 eV off on average, and up to 0.9 and 1.2; the surface energy is untested."}, "notes": ["Layers, chains or molecules can stay where the learned potential left them, with forces under the limit, so the outer atoms' moves are unsure.", "The cut breaks no bond between nearest neighbours.", "The slab is bare and stoichiometric. A learned potential (PET-OMat) chose its cut and starting positions, from which r²SCAN+rVV10 relaxed it, with its middle held. A reconstruction may have been missed.", "The remaining notes are on the crystal's structure and ground state.", "The ground state's band edges weren't searched for again with spin–orbit coupling, so its gap with that may be too wide. The ground state's two gaps alone don't show whether spin–orbit coupling has inverted the bands.", "Without spin–orbit coupling, the gap in r²SCAN+rVV10 of a compound of Pb, Bi or Po can be far wider than the real one, as it is in PbTe and Bi₂Te₃.", "With spin–orbit coupling a gap in r²SCAN+rVV10 is usually too narrow, unless the bands are inverted, so it needn't be nearer the real one than the gap without."], "caution": "Some of these results are doubtful; see the notes after them.", "structure": {"cell": {"a": 14.898, "b": 17.192, "c": 11.474, "beta": 115.62}, "sites": [["Bi", "4i", 0.1035, 0, 0.8066], ["Sb", "4i", 0.3949, 0, 0.1879], ["Sb", "8j", 0.1004, 0.2498, 0.8055], ["Sb", "8j", 0.146, 0.375, 0.1919], ["Sb", "8j", 0.1477, 0.1257, 0.1908], ["Te", "2a", 0, 0, 0], ["Te", "2b", 0, 0.5, 0], ["Te", "4g", 0, 0.2499, 0], ["Te", "4i", 0.2198, 0, 0.6411], ["Te", "4i", 0.2852, 0, 0.3531], ["Te", "8j", 0.0341, 0.3754, 0.3547], ["Te", "8j", 0.0393, 0.1284, 0.3591], ["Te", "8j", 0.215, 0.2503, 0.6455], ["Te", "8j", 0.2491, 0.3741, -0.0004]], "relaxed_in": "r²SCAN+rVV10", "starting_structure": "an ordered model of a disordered alloy, made by putting other elements into a structure from the Materials Project or the Crystallography Open Database and relaxing it with the learned potential PET-OMat", "slab": {"atoms": 80, "thickness_A": 20.7, "surface_cell": {"a": 11.37, "b": 11.37, "gamma": 98.2}}}, "values": {"surface_energy_J_per_m2": 0.16, "cleavage_energy_meV_per_A2": 20.5, "ionisation_energy_eV": 4.7, "electron_affinity_eV": 4.37, "ionisation_energy_hse06_eV": 4.79, "electron_affinity_hse06_eV": 4.3, "gap_at_face_eV": 0.32, "tensile_surface_stress_averaged_over_directions_N_per_m": 0.2, "outer_atoms_move_out_from_slab_middle_A": {"Te": -0.01}}, "ground_state": {"method": "r²SCAN+rVV10", "program": "dft", "energy_above_hull_meV_per_atom": 0, "magnetic_order": "none"}, "notes_on_the_results": {"notes": ["The values leave out spin–orbit coupling, which takes the crystal's gap from 0.32 to 0.18 eV, and can move both band edges. If it inverts the bands, the real face may have states that cross the gap."]}, "run_times": {"this_property": ["The learned potential PET-OMat, first guess at the structure, which DFT may not use (40 atoms): 11 s on 4 vCPUs (AMD EPYC).", "The learned potential PET-OMat, screening and relaxations of candidate slabs, 2 runs: 2.2 min (at most 173 atoms, 2 faces) and 5.7 min (at most 128 atoms, 14 faces) on 16 vCPUs (AMD EPYC).", "r²SCAN+rVV10 relaxation in a fixed cell, 2 runs (4 k-points, cell with vacuum, 4 steps): 29 s (40 atoms) and 74 s (80 atoms) on 16 vCPUs (AMD EPYC).", "r²SCAN+rVV10 single point, 4 runs: from 19 s (40 atoms, 4 k-points, cell with vacuum) to 87 s (80 atoms, 9 k-points, cell with vacuum) on 16 vCPUs, summing to 2.7 min.", "r²SCAN+rVV10 single point with band energies, 3 runs: from 15 s (40 atoms, 12 k-points, bands at 1 k-point) to 2.4 min (80 atoms, 9 k-points, bands at 10 k-points, cell with vacuum) on 16 vCPUs (AMD EPYC), summing to 2.9 min.", "HSE06 single point with band energies (40 atoms, 4 k-points, bands at 5 k-points): 2.1 min on 32 vCPUs (AMD EPYC).", "HSE06 single point (40 atoms, 4 k-points, cell with vacuum): 34 min on 16 vCPUs (AMD EPYC).", "Together these used 14 vCPU-hours."]}}